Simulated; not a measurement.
{"formula": "FeNiSi", "space_group": "Pnma", "property": "plasma frequency and Fermi velocity", "method": {"name": "r²SCAN", "program": "The DFT code and BoltzTraP2 26.3.1", "known_error": "In our tests on 28 metals, its plasma frequencies missed the measured ones by 13% in the median and were mostly too high, most of all in the magnets Fe and FeSn, at 1.7 and 2.6 times the measured."}, "notes": ["BoltzTraP2 interpolated the bands from 1098 irreducible k-points. The sums over the Fermi surface are at 300 K, without spin–orbit coupling. The plasma frequency is Drude's, unscreened. All electrons are taken to have one mean free path λ, which isn't calculated. Correlations that make electrons heavier are left out.", "These are the figures of the magnetic order that is given, and can change much with that order.", "The remaining notes are on the crystal's structure and ground state.", "r²SCAN puts the magnetic metals Cr, Fe and Co too low in energy beside many of their compounds, so one that has been made can seem unstable, most of all where that element is among its competing phases.", "r²SCAN can give a metal moments that are too large, or that the real one lacks, and can choose the wrong order."], "values": {"plasma_frequency_eV": 1.84, "rms_fermi_velocity_1e5_m_per_s": 2.07, "resistivity_times_mean_free_path_1e-16_ohm_m2": 32.9, "lowest_plasma_frequency_eV": 1.55, "highest_plasma_frequency_eV": 1.98, "resistivity_times_mean_free_path_along_best_axis_1e-16_ohm_m2": 27.7, "resistivity_times_mean_free_path_along_worst_axis_1e-16_ohm_m2": 43.3}, "structure": {"cell": {"a": 5.581, "b": 3.563, "c": 6.871}, "sites": [["Fe", "4c", 0.0391, 0.25, 0.1825], ["Ni", "4c", 0.1448, 0.25, 0.5587], ["Si", "4c", 0.2448, 0.25, 0.8759]], "relaxed_in": "r²SCAN", "starting_structure": "a calculated one from the Materials Project"}, "ground_state": {"method": "r²SCAN", "program": "dft", "energy_above_hull_meV_per_atom": 32, "magnetic_order": "antiferromagnetic"}, "notes_on_the_results": {"notes": ["The plasma frequency is 1.98 eV along b, 1.94 along a and 1.55 along c, with a root mean square of 1.84.", "The resistivity times λ is 27.7 × 10⁻¹⁶ Ω m² along b, 31.3 along a and 43.3 along c, with a harmonic mean of 32.9.", "The remaining notes are on the crystal's structure and ground state.", "Against the structure on which the magnetic orders were first compared, the lowest one's relaxation shifts atoms by up to 0.05 Å."]}, "run_times": {"this_property": ["r²SCAN single point with band energies, 7 runs (12 atoms, 660 k-points, spin-polarised): from 47 s (bands at 155 k-points) to 2.3 min (bands at 399 k-points) on 16 vCPUs (AMD EPYC), summing to 9.4 min.", "BoltzTraP2, band interpolation and Boltzmann transport, 3 runs (12 atoms, 12 bands): from 4 s (155 irreducible k-points) to 7 s (1,098 irreducible k-points) on 4 vCPUs (Intel Xeon), summing to 15 s.", "Together these used 2.5 vCPU-hours."]}}